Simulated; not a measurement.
{"formula": "Zr2NbIr", "space_group": "P4/mmm", "property": "orbital make-up of the electronic states", "method": {"name": "r²SCAN, with Löwdin's projections of the states", "program": "our DFT code", "known_error": "In our tests on 61 crystals, our DFT code and VASP agreed within 0.05 eV on a centre and 1 point on a share nine times in ten, but another choice of orbitals often changes a share by 10 to 60% of itself, and typically moves a centre by 0.1 eV, or by 0.3 for an early metal's d and 0.7 for a metal's p."}, "notes": ["Our DFT code projects the states on free atoms' orbitals, made orthogonal by Löwdin's method, and our own script averages over energy, so counts and shares are approximate.", "A shell's centre is the mean energy of the middle 80% of its filled states, over all its element's atoms, and its marks are the means around their 10% and 90% points. Its count includes its share of the bonds, so a formally empty shell has one too.", "Energies are from the Fermi level, and states are counted down to −12 eV, or −17 for Zr 4d and Nb 4d. A shell may have gaps between its marks, so its centre is a mean and needn't be a level. Weight in a distant band can pull a mark far out, and the centre too.", "Densities of states are of both spins, and are converged to about 5%, except beside narrow peaks and in dips. Those at the Fermi level are averaged over about 0.1 eV, so beside a steep edge they take in its tail.", "The rest of the states lies in shells that aren't named, such as most elements' outer s, or in no orbital, as between the atoms. Most metals' empty p shells aren't projected on, so their neighbours' counts and shares take in part of that weight.", "These states are calculated without spin–orbit coupling, which would split Ir 5d."], "structure": {"cell": {"a": 4.731, "c": 3.323}, "sites": [["Zr", "2e", 0, 0.5, 0.5], ["Nb", "1a", 0, 0, 0], ["Ir", "1c", 0.5, 0.5, 0]], "relaxed_in": "r²SCAN", "starting_structure": "a calculated one from the Alexandria database"}, "values": {"filled_shells": {"Zr 4d": {"electrons_per_atom": 3.0, "centre_eV": -2.03, "lower_mark_eV": -4.1, "upper_mark_eV": -0.3}, "Nb 4d": {"electrons_per_atom": 4.4, "centre_eV": -1.38, "lower_mark_eV": -3.5, "upper_mark_eV": -0.2}, "Ir 5d": {"electrons_per_atom": 7.9, "centre_eV": -3.07, "lower_mark_eV": -4.1, "upper_mark_eV": -1.6}}, "states_at_the_fermi_level_per_eV_per_atom": 1.17, "mean_states_per_eV_per_atom_in_ranges_from_the_fermi_level": {"−1.5 to 0 eV": 1.07, "−0.3 to 0 eV": 1.54, "0 to 0.3 eV": 0.81, "0 to 1.5 eV": 0.67}, "shares_at_the_fermi_level_percent": {"Nb 4d": 44, "Zr 4d": 33, "Ir 5d": 8, "the rest": 15}, "states_at_the_fermi_level_per_eV_per_atom_of_its_element": {"Zr 4d": 0.78, "Nb 4d": 2.05, "Ir 5d": 0.39}}, "ground_state": {"method": "r²SCAN", "program": "our DFT code", "energy_above_hull_meV_per_atom": 125, "magnetic_order": "none"}, "notes_on_the_results": {"notes": ["Within 1.5 eV of the Fermi level the density of states, per eV and atom and averaged over about 0.1 eV, is highest (1.58) at −0.15 eV. It stays above half of that from −2.03 to +0.18 eV, which reaches beyond those 1.5 eV. Within 1.5 eV of the Fermi level it is lowest (0.47) at +0.80 eV."]}, "run_times": {"this_property": ["Our DFT code, r²SCAN single point with density of states (4 atoms, 704 k-points, 3,920-point k-mesh for the density of states): 23 s on 4 vCPUs (AMD EPYC)."]}}